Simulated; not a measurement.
{"formula": "FeAl3Si2", "space_group": "Pbcn", "property": "dilute substitutional solute", "of": {"solute": "B", "on_the_site_of": "Si"}, "method": {"name": "r²SCAN supercell, relaxed in a fixed cell and corrected for its strain", "program": "dft", "known_error": "In pure non-magnetic metals, plain r²SCAN missed 22 measured heats of solution by 0.13 eV on average and up to 0.5, 32 changes of volume by 0.6 Å³ and up to 3.8, with transition metals' the worst, and 18 bindings with a vacancy by 0.07 eV and up to 0.2, and all three heats at saturation were 0.3 to 0.7 eV too high; no compound was checked."}, "notes": ["One atom of B took the place of one of Si in a supercell of 96 atoms that repeats every 12.0 Å, and the atoms were relaxed in the fixed cell.", "The remaining notes are on the crystal's structure and ground state.", "r²SCAN puts the magnetic metals Cr, Fe and Co too low in energy beside many of their compounds, so one that has been made can seem unstable, most of all where that element is among its competing phases."], "values": {"replaces": "Si", "heat_of_solution_from_its_element_eV": 1.47, "chemical_potential_of_the_replaced_atom_for_that_heat_from_its_element_eV": 0.0, "heat_of_solution_at_saturation_eV": 1.54, "change_of_volume_Å3_per_solute_atom": -5.8}, "structure": {"cell": {"a": 6.022, "b": 6.025, "c": 9.408}, "sites": [["Fe", "4c", 0, 0.0118, 0.25], ["Al", "4a", 0, 0, 0], ["Al", "8d", 0.1397, 0.3675, 0.1366], ["Si", "8d", 0.1636, 0.3275, 0.8451]], "relaxed_in": "r²SCAN", "starting_structure": "a calculated one from the Materials Project"}, "ground_state": {"method": "r²SCAN", "program": "dft", "energy_above_hull_meV_per_atom": 16, "magnetic_order": "none"}, "notes_on_the_results": {"notes": ["Its heat of solution on Si is 1.47 eV, counted from α-rhombohedral B (space group R-3m). That is for the growth of the host that favours the solute most, with a chemical potential, counted from the element at 0 K, of 0.00 eV for Si, in equilibrium with elemental Si. At saturation the heat on Si is 1.54 eV, with chemical potentials, counted from the elements at 0 K, of −0.07 eV for B and 0.00 eV for Si, in equilibrium with elemental Si, solid Fe₃Al₉Si (structure by analogy), solid Al₂₃B₅₀ from the Materials Project and solid FeSi₂ from the Materials Project. That heat depends on how stable solid Fe₃Al₉Si really is, for which only a predicted structure was used. The higher the heat at saturation, the less dissolves there. The other elements' sites weren't calculated, and may be cheaper.", "Relaxing moves the nearest atoms: 2 Fe by under 0.01 Å on average; 6 Al by between 0.32 Å inwards and 0.17 Å outwards; 1 Si by 0.01 Å inwards. The B ends 0.44 Å off the site, and as nearest neighbours has 2 Si at 2.24 to 3.27 Å, 7 Al at 2.27 to 3.30 Å and 2 Fe at 2.28 to 2.47 Å. By the cell's stress and the host's bulk modulus, each atom of B would shrink the crystal by 5.8 Å³, or 41% of a mean atom's volume. This state has no moments, and no run started with one on the solute.", "No site between the atoms was calculated, and B usually prefers one in a metal. The cell was relaxed again after the B had been pushed 0.3 Å off its place, so that no symmetry could hold it. That gained no more than 0.02 eV. A lower form may still have been missed. Zero-point motion and the entropy of vibrations are left out."]}, "run_times": {"this_property": ["Choice of a supercell: 2 s on 16 vCPUs (AMD EPYC).", "r²SCAN single point (24 atoms, 500 k-points): 16 s on 16 vCPUs (AMD EPYC).", "r²SCAN single point, 4 runs: from 13 s (24 atoms, 500 k-points) to 4.1 min (96 atoms, 5×5×5 k-mesh) on 16 vCPUs (AMD EPYC), summing to 6.5 min.", "r²SCAN relaxation in a fixed cell, 3 runs (96 atoms, 16 k-points): from 68 s (5 steps) to 82 s (7 steps) on 16 vCPUs (AMD EPYC), summing to 3.7 min.", "Together these used 2.8 vCPU-hours.", "Its runs, timed or not, include those on the perfect crystal, but not any shared ones behind its elements' energies and its competing phases."]}}